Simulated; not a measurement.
{"formula": "RbAg4Br7", "space_group": "Immm", "property": "relaxed structure and formation energy", "method": {"name": "r²SCAN+rVV10", "program": "dft"}, "notes": ["The hull is built from a list of measured and predicted phases of these elements, in the same method. Most of those were relaxed by a learned potential and then loosely by DFT, which in a few left the potential's cell as it was.", "In our tests the cohesive energies of 22 transition metals missed by 0.4 eV per atom on average, and a compound carries its elements' errors in proportion.", "The states at the Fermi level are averaged over about 0.1 eV.", "A label such as Ag1 counts that element's sites, in the structure's order.", "The formation energy is relative to bcc Rb, fcc Ag and solid Br₂."], "caution": "Some of these results are doubtful; see the notes after them.", "structure": {"cell": {"a": 5.519, "b": 5.551, "c": 21.403}, "sites": [["Rb", "2a", 0, 0, 0], ["Ag", "4i", 0, 0, 0.3785], ["Ag", "4j", 0.5, 0, 0.2492], ["Br", "2c", 0.5, 0.5, 0], ["Br", "4i", 0, 0, 0.252], ["Br", "4j", 0.5, 0, 0.1172], ["Br", "4j", 0.5, 0, 0.3819]], "relaxed_in": "r²SCAN+rVV10", "before_relaxation": {"source": "a calculated one from the Alexandria database", "space_group": "Imm2", "cell": {"a": 5.454, "b": 19.794, "c": 7.403}, "sites": [["Rb", "2a", 0, 0, 0], ["Ag", "4d", 0, 0.2664, 0.383], ["Ag", "4d", 0, 0.3801, 0.9617], ["Br", "2b", 0, 0.5, 0.8076], ["Br", "4d", 0, 0.1354, 0.4103], ["Br", "4d", 0, 0.2443, 0.899], ["Br", "4d", 0, 0.3953, 0.341]]}}, "values": {"formation_energy_eV_per_atom": -0.657, "energy_above_hull_meV_per_atom": 10, "cohesive_energy_eV_per_atom": 2.65, "band_gap_eV": 0.0, "states_at_fermi_level_per_eV_per_atom": 0.43, "unenhanced_sommerfeld_coefficient_mJ_per_K2_per_mol_of_atoms": 1.0, "density_g_per_cm3": 5.45, "volume_Å3_per_atom": 27.32, "magnetic_order": "none", "dimensions_of_bonding": 3, "is_polar": false, "nearest_neighbours_Å": {"Ag–Br": 2.6, "Rb–Br": 3.73}, "neighbours": {"Rb": "12 Br (4 at 3.73, 4 at 3.75 and 4 at 3.91 Å) [RbBr₁₂ cuboctahedron]", "Ag1": "6 Br at 2.60 to 2.78 Å [AgBr₆ octahedron]", "Ag2": "6 Br at 2.76 to 2.84 Å [AgBr₆ octahedron]", "Br1": "2 Ag at 2.60 Å (180° apart) and 4 Rb at 3.91 Å", "Br2": "5 Ag (1 at 2.71, 2 at 2.76 and 2 at 2.78 Å)", "Br3 and Br4": "3 Ag at 2.76 to 2.84 Å and 2 Rb at 3.73 to 3.75 Å"}, "shortest_distances_of_other_pairs_Å": {"Ag–Ag": 3.9}, "lowest_mixture_of_other_formulas": [{"formula": "Ag3Br4", "space_group": "C2/m", "share_of_atoms": 0.583, "formation_energy_eV_per_atom": -0.397, "structure_is_by_analogy": true}, {"formula": "RbAgBr3", "space_group": "P4mm", "share_of_atoms": 0.417, "formation_energy_eV_per_atom": -1.043, "structure_is_from": "the Materials Project"}], "energy_above_that_mixture_meV_per_atom": 10}, "notes_on_the_results": {"notes": ["DFT reaches this structure both by itself and after a learned potential has taken the relaxation's first steps. No distortion of lower symmetry was looked for, except any that an order of spins or orbitals brings, so the crystal may be unstable against one.", "The crystal's structure is within 0.1 Å of space group I4/mmm.", "The crystal's relaxation began in space group Imm2 with 12 atoms in the primitive cell, and ended within 0.03 Å of the higher symmetry of space group Immm.", "Through its 6 Br, Ag1 shares edges with 4 Ag, and corners with 5 Ag (Ag–Br–Ag 176 to 180°). Through its 6 Br, Ag2 shares edges with 8 Ag, and corners with 4 Ag (Ag–Br–Ag 178 to 179°). That count leaves out Rb.", "No other structure of this formula was found to lie lower.", "No lower state came from starting with parallel or opposed spins.", "By the formula's charges, there are holes on its Ag or its anions, which r²SCAN+rVV10 may spread too far. So the real crystal may have moments or a gap, as most other salts with such holes do in our calculations."], "on_the_method": {"known_error": "On compounds with a large volume per atom in our tests, it missed measured formation enthalpies by 0.06 eV per atom and volumes by 1.7% on average. Its competing phases and elements may have used any of our builds. Put on one zero, their energies agreed within 0.13 meV per atom in nine of ten, but about one magnetic run in fifty ended in another state."}}, "run_times": {"relaxation_and_ground_state": ["The learned potential PET-MAD, first guess at the structure, which DFT may not use (12 atoms): 16 s on 4 vCPUs (AMD EPYC).", "r²SCAN+rVV10 single point, 7 runs (12 atoms): from 13 s (64 k-points, light settings) to 28 s (64 k-points, spin-polarised, light settings) on 4 vCPUs (Intel Xeon), summing to 2.7 min.", "r²SCAN+rVV10 single point, 10 runs (spin-polarised, light settings): from 9 s (12 atoms, 64 k-points) to 22 s (24 atoms, 32 k-points) on 16 vCPUs, summing to 2.6 min.", "r²SCAN+rVV10 relaxation, 7 runs (12 atoms): from 9 s (48 k-points, 2 steps) to 64 s (147 k-points, spin-polarised, 11 steps) on 16 vCPUs (Intel Xeon), summing to 4.2 min.", "r²SCAN+rVV10 single point with band energies (12 atoms, 147 k-points, bands at 156 k-points): 25 s on 16 vCPUs (Intel Xeon).", "Together these used 2.1 vCPU-hours."]}}